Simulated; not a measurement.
{"film": "amorphous In–Ga–Zn oxide (In:Ga:Zn = 2:1:1)", "defect": "an oxygen vacancy", "method": "Plane-wave PAW DFT in VASP 6.6.1, with the potentials In_d, Ga_d_GW, Zn, O and H, at 450 eV, in a periodic amorphous cell of about 72 metal atoms, made self-consistent at the one k-point (¼, ¼, ¼). Each run begins with a rough one in PBEsol, which in a charged cell gives a BRMIX warning, as it starts from neutral atoms. Every run is a single point at a structure that r²SCAN relaxed in our DFT code, in a cell that a learned potential had quenched. A defect's structure is a minimum from a search about one site. It needn't be the lowest there, nor its charge the stable one. The cell has one defect for about 100 O, and a uniform background cancels any charge. Its O are matched to the perfect film's by the least movement, which also names any vacant site, and a distance from the defect is from the nearest of that site and its H. r²SCAN and LAK are meta-GGAs, and HSE06 is a screened hybrid. A shift is a core electron's binding energy, as XPS sees it, less its element's mean in the perfect cell. An initial-state shift has no hole, and is that of the depth of r²SCAN's 1s level, for the metals too. A shift with the hole comes from the cost in total energy of taking an electron from one atom's O 1s, In 3d, Ga 2p or Zn 2p shell and out of the cell, while the valence electrons relax, without spin, and the atoms and the other core electrons are held. That cost less the 1s level's depth is set against its mean over eight O, or two atoms of that metal, drawn at random from the perfect cell, and the difference is added to the initial-state shift. A defect's cell is aligned with the perfect one on the levels of the half of the atoms that lie furthest from the defect. The atoms described are any hydroxyl's O, the nearest metal to any H on metal and, where electrons are trapped, the nearby metal or pair of metals whose spheres gain most s electrons in r²SCAN. Beside an H, those must also match the metals that hold the electrons in our DFT code. If that leaves no O or no metal, the most changed one is added, which is that within 4 Å whose 1s level the defect moves most, up or down. In, Ga and Zn count as bonded to O within 2.65, 2.35 and 2.5 Å, and to H within 2.45, 2.2 and 2.25, and H to O within 1.3.", "film's_making": "The film is modelled by 8 cubic, periodic and stoichiometric cells of 171 atoms, with no surface and no hydrogen of their own. A learned potential cooled each from a melt, at 10 K/ps from 1,900 to 700 K, at no pressure. r²SCAN relaxed the cells to zero pressure, though a cube keeps a shear stress of about 1 GPa, and aged them: it put a vacancy (neutral, and +2) or a proton at each O, or a hydride beside each metal atom, relaxed, undid that and relaxed again, and kept any form that was over 0.04 eV lower with no O–O or metal–metal bond. A wider search can still find lower ones. A sputtered or ALD film isn't made so, and its structure may differ.", "known_errors": "An initial-state shift can have the wrong sign beside a defect: in our first 450 or so defects, r²SCAN's hole added 0.4 to 1.0 eV at a hydroxyl, and took 0.3 to 1.0 eV from a metal with trapped electrons, 0.2 ± 0.1 from a hydride's metal and 0.1 ± 0.2 from an O beside a vacancy. Beside a charged defect that was alone, with no free carriers, the shifts would be roughly 0.2 eV higher for each positive charge and lower for each negative one, which can be 100% of them, and that isn't added. The few drawn atoms leave the zero of the shifts with a hole unsure by about 0.04 eV, or 8% of a shift of 0.5 eV. In five defects' cells, a cutoff of 600 eV or four k-points moved r²SCAN's shifts by at most 0.01 eV, or 2% of their mean size. Between gases, such shifts were within about 5% of those of PySCF with all electrons, though each metal had only two or three gases. No larger cell was tried, and no second code has repeated a film.", "lab_check": "Against hydroxyls' measured O 1s shifts in eight crystalline hydroxides and oxyhydroxides, r²SCAN's were 14% (0.16 eV) off on average, mostly too small, which passes our bar of 25%. LAK's and HSE06's were 12% off. In amorphous InGaZnO₄, ZnGa₂O₄ and ZnAl₂O₄, seven separations of O 1s from a metal's line, less the same in that metal's own oxide, were 92% (0.23 eV) off in r²SCAN, which misses that bar, though the sources themselves scatter by 0.1 to 0.3 eV. The shifts of metal–metal bonds in GaSe and InSe had the right sign and were 33% too small, but are too few for a test. No shift at a vacancy or a hydride was checked.", "series": "XPS shifts: oxygen vacancies in amorphous In–Ga–Zn oxide (In:Ga:Zn = 2:1:1)", "cell": {"name": "cell 4, site 79", "atoms_with_no_defect": "In36 Ga18 Zn18 O99", "side_Å": 13.0, "film's_density_g/cm³": 6.1}, "charge": "+2", "metals_about_the_vacant_site_in_the_perfect_film": "In2Ga", "atoms_within_4_Å_of_the_defect_or_described_below,_by_their_numbers_in_this_cell,_xyz_in_Å": "the vacant site: 0.00 0.00 0.00; O 142: -0.24 0.71 -2.09; In 12: -0.43 -1.48 1.60; Ga 42: 1.20 -0.34 -2.34; Zn 61: 2.49 0.45 0.80; O 146: 1.02 1.94 1.52; In 29: -1.06 2.23 1.04; O 95: -2.07 -1.72 0.33; O 99: 2.58 -0.30 -1.05; O 156: 1.70 -1.37 1.76; Zn 56: -2.77 0.10 -1.11; O 90: -0.59 0.22 2.94; O 127: -2.73 1.34 0.39; O 98: 1.20 -2.10 -2.69; Ga 52: 0.79 1.44 3.29; Zn 54: -2.13 -2.78 -1.28; O 81: -2.43 -1.31 -2.51; O 155: -0.61 3.71 -0.35; In 26: -1.09 2.91 -2.24; O 114: 3.19 2.23 -0.06; O 129: -2.70 1.61 -2.47", "atoms": [{"line": "O 1s of atom 95", "is": "the most changed O within 4 Å", "neighbours_(and_how_many_O_each_metal_has)": "Zn at 1.93 Å (4 O), In at 2.09 Å (4 O), In at 2.29 Å (5 O), Zn at 2.42 Å (5 O)", "from_the_defect_Å": 2.71, "in_the_perfect_film": "Zn at 1.88 Å (4 O), In at 2.15 Å (5 O), In at 2.19 Å (5 O)", "moved_from_there_Å": 0.27, "initial-state_shift_in_r²SCAN_eV": 0.53, "of_which_the_change_from_the_perfect_film_eV": 0.69, "shift_with_the_hole_eV": {"r²SCAN": 0.31, "LAK": 0.32, "HSE06": 0.34}}, {"line": "In 3d of atom 12", "is": "the most changed metal within 4 Å", "neighbours": "O at 2.04, 2.09, 2.14 and 2.17 Å; nearest metal Zn at 3.25 Å", "from_the_defect_Å": 2.22, "in_the_perfect_film": "O at 2.08, 2.10, 2.19, 2.22 and 2.24 Å; nearest metal Zn at 3.31 Å", "moved_from_there_Å": 0.15, "initial-state_shift_in_r²SCAN_eV": 0.93, "of_which_the_change_from_the_perfect_film_eV": 0.65, "shift_with_the_hole_eV": {"r²SCAN": 0.81, "LAK": 0.81, "HSE06": 0.92}}], "other_atoms_within_4_Å": {"columns": "the atom (and its neighbours), its distance from the defect in Å, its initial-state shift in r²SCAN, and the change in that from the perfect film, in eV", "rows": ["O 142 (In2Ga, was In3Ga) 2.22 -0.08 0.21", "Ga 42 (4 O) 2.65 0.20 0.23", "Zn 61 (5 O) 2.65 0.40 0.23", "O 146 (InGaZn2) 2.67 1.03 0.47", "In 29 (4 O, was 6 O) 2.68 0.48 0.36", "O 99 (InGa2Zn) 2.80 0.87 0.18", "O 156 (In2Zn2) 2.80 0.87 0.65", "Zn 56 (5 O, was 4 O) 2.99 -0.51 -0.18", "O 90 (InGaZn, was In2GaZn) 3.01 0.89 0.34", "O 127 (In2Zn) 3.07 -0.22 0.38", "O 98 (GaZn2, was InGaZn2) 3.62 -0.05 -0.01", "Ga 52 (4 O) 3.68 0.49 0.26", "Zn 54 (4 O) 3.72 0.09 0.09", "O 81 (InZn3, was InZn4) 3.73 -0.30 -0.19", "O 155 (In2Ga) 3.78 0.30 0.14", "In 26 (5 O) 3.83 0.15 0.05", "O 114 (In2Zn2) 3.89 -0.19 0.25", "O 129 (In2GaZn) 4.00 -0.21 -0.07"]}, "initial-state_shifts_in_r²SCAN_of_the_cell's_98_O": {"mean_change_from_the_perfect_film_of_the_12_within_4_Å_eV": 0.26, "greatest_eV": {"here": 1.06, "at_the_same_sites_in_the_perfect_film": 0.82}, "number_over_+0.8_eV": {"here": 7, "at_the_same_sites_in_the_perfect_film": 1}}, "rough_addition_to_the_shifts_beside_the_defect_if_it_were_alone,_with_no_background_or_free_carriers,_as_a_point_charge_in_the_film's_calculated_static_permittivity_eV": 0.37, "mean_seconds_for_one_hole_on_16_vCPUs,_with_the_last_two_starting_from_r²SCAN's_orbitals": {"the start in PBEsol": 180, "r²SCAN": 332, "LAK": 331, "HSE06": 1912}, "run_times": ["r²SCAN ground state, with core levels and field gradients, in VASP, 2 runs (170 to 171 atoms): 682 to 772 s each on 16 vCPUs (AMD EPYC).", "single points with a core hole in r²SCAN, then LAK, then HSE06, in VASP, 2 runs (170 atoms): 2,370 to 3,145 s each on 16 vCPUs (AMD EPYC, Intel Xeon).", "LAK ground state, with core levels and field gradients, in VASP (170 atoms): 1,034 s on 16 vCPUs (Intel Xeon).", "HSE06 ground state, with core levels and field gradients, in VASP (170 atoms): 2,689 s on 16 vCPUs (AMD EPYC)."]}